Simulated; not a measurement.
{"formula": "Ca5Ge3O11", "space_group": "P-1", "property": "lattice thermal conductivity", "of": {"temperature_K": 300}, "method": {"name": "the phonons' Boltzmann equation with three-phonon, four-phonon and isotope scattering, and wave-like tunnelling between branches, on forces from r²SCAN", "program": "The DFT code, phono3py 4.13 and FourPhonon 1.3, with our own scripts for the force constants", "known_error": "In our test of r²SCAN near 300 K on 44 crystals that are bonded in three dimensions, it lay typically 13% above single crystals' measured values and 50% above polycrystals', and one in ten was off by a factor of 2."}, "notes": ["The conductivity is a mean over directions, for the perfect lattice as it is at 0 K, whether or not that survives to this temperature.", "The force constants were fitted to the forces in 142 randomly displaced supercells, with Born charges found by perturbation theory with r²SCAN.", "The strongest bonds set the cubic forces' share, which says little of a loosely held atom.", "The carriers' medians are weighted by the heat that each mode carries, and that of the free path needn't be the product of the other two. These medians follow whichever modes still carry the heat, so more scattering can raise them.", "Branches are counted from the lowest at each wavevector.", "The phonons' mesh has 147 wavevectors, and a listed mode's share of the heat is that of all its equivalent wavevectors together. The modes nearest Γ also stand for the longer waves that the mesh misses, so their shares, and those of the lowest frequencies, depend on the mesh. The four-phonon rates are sampled at random, so the lifetime and share of a mode that is scattered mostly that way can be far off.", "Tunnelling between branches is in the conductivity, and is left out of the shares of the heat and of the medians.", "An element's sites are numbered in the order in which the structure lists them.", "Wavevectors q are in the reciprocal axes of the conventional cell.", "The remaining notes are on the crystal's structure and ground state.", "The gap in r²SCAN is typically 20 to 30% too narrow, by our tests."], "values": {"conductivity_W_per_m_K": 2.0, "conductivity_by_axis_W_per_m_K": {"a": 2.2, "b": 2.2, "c": 1.5}, "principal_conductivities_W_per_m_K": [1.5, 2.2, 2.3], "isotopically_pure_conductivity_W_per_m_K": 2.0, "conductivity_in_100_nm_grains_W_per_m_K": 1.8, "conductivity_by_axis_within_one_100_nm_grain_W_per_m_K": {"a": 1.9, "b": 1.9, "c": 1.4}, "frequency_below_which_heat_is_carried_in_100_nm_grains_cm-1": {"50%": 66, "90%": 227}, "percent_of_heat_by_the_lowest_three_branches_in_100_nm_grains": 53, "lattice_thermal_diffusivity_mm2_per_s": 0.86, "isochoric_heat_capacity_MJ_per_m3_K": 2.33, "heat_carriers": {"median_free_path_nm": 11, "median_speed_km_per_s": 3.0, "median_lifetime_ps": 3.4, "percent_of_heat_capacity_that_carries_half_the_heat": 0.73}, "frequency_below_which_heat_is_carried_cm-1": {"50%": 58, "90%": 206}, "percent_of_heat_by_frequency_cm-1": {"0 to 50": 40, "50 to 100": 34, "100 to 150": 9, "150 to 200": 6, "200 to 250": 4, "250 to 300": 2, "over 300": 5}, "percent_of_heat_by_branch": {"1": 16, "2": 34, "3": 10, "4": 7, "5": 4, "6": 3, "7 to 114": 27}, "modes_that_carry_the_most_heat": [{"branch": 2, "at": "q = (1/7, 0, 0)", "equivalent_wavevectors": 2, "frequency_cm-1": 26, "speed_km_per_s": 3.6, "lifetime_ps": 41, "percent_of_heat": 6.7}, {"branch": 2, "at": "q = (0, 1/7, 0)", "equivalent_wavevectors": 2, "frequency_cm-1": 25, "speed_km_per_s": 3.7, "lifetime_ps": 27, "percent_of_heat": 4.4}, {"branch": 2, "at": "q = (1/7, 1/7, 0)", "equivalent_wavevectors": 2, "frequency_cm-1": 32, "speed_km_per_s": 3.5, "lifetime_ps": 18, "percent_of_heat": 2.9}, {"branch": 3, "at": "q = (0, 1/7, 0)", "equivalent_wavevectors": 2, "frequency_cm-1": 43, "speed_km_per_s": 5.7, "lifetime_ps": 7.1, "percent_of_heat": 2.8}, {"branch": 4, "at": "q = (1/7, 1/7, 0)", "equivalent_wavevectors": 2, "frequency_cm-1": 56, "speed_km_per_s": 5.8, "lifetime_ps": 6.2, "percent_of_heat": 2.6}, {"branch": 2, "at": "q = (0, 1/7, 1/3)", "equivalent_wavevectors": 2, "frequency_cm-1": 44, "speed_km_per_s": 3.6, "lifetime_ps": 7.7, "percent_of_heat": 1.6}, {"branch": 1, "at": "q = (1/7, 0, 0)", "equivalent_wavevectors": 2, "frequency_cm-1": 19, "speed_km_per_s": 3.3, "lifetime_ps": 11, "percent_of_heat": 1.4}, {"branch": 2, "at": "q = (1/7, −1/7, 0)", "equivalent_wavevectors": 2, "frequency_cm-1": 36, "speed_km_per_s": 3.7, "lifetime_ps": 9.7, "percent_of_heat": 1.4}], "heat_capacity_weighted_anharmonic_linewidth_percent_of_frequency": 3.2, "cubic_forces_at_classical_thermal_displacements_percent_of_harmonic": 16, "four_phonon_percent_of_heat_carrying_phonons_scattering": 15, "tunnelling_percent_of_conductivity": 34}, "structure": {"cell": {"a": 6.96, "b": 6.981, "c": 11.019, "alpha": 85.45, "beta": 84.47, "gamma": 77.53}, "sites": [["Ca", "2i", 0.0032, 0.0325, 0.2431], ["Ca", "2i", 0.0747, 0.4506, 0.7536], ["Ca", "2i", 0.2887, 0.7009, 0.0044], ["Ca", "2i", 0.318, 0.6743, 0.4931], ["Ca", "2i", 0.4596, 0.0947, 0.7681], ["Ge", "2i", 0.1939, 0.1828, 0.4636], ["Ge", "2i", 0.2059, 0.2142, 0.0159], ["Ge", "2i", 0.4542, 0.4263, 0.2675], ["O", "2i", 0.0107, 0.6859, 0.8946], ["O", "2i", 0.0251, 0.7118, 0.6051], ["O", "2i", 0.1319, 0.1533, 0.8766], ["O", "2i", 0.1645, 0.1579, 0.621], ["O", "2i", 0.248, 0.5779, 0.2117], ["O", "2i", 0.2834, 0.9664, 0.3873], ["O", "2i", 0.2924, 0.9941, 0.1025], ["O", "2i", 0.3658, 0.3414, 0.4237], ["O", "2i", 0.3742, 0.3612, 0.9633], ["O", "2i", 0.3991, 0.7788, 0.7956], ["O", "2i", 0.4085, 0.4274, 0.6696]], "relaxed_in": "r²SCAN", "starting_structure": "a measured one from the Crystallography Open Database"}, "ground_state": {"method": "r²SCAN", "program": "dft", "energy_above_hull_meV_per_atom": 10, "magnetic_order": "none"}, "notes_on_the_results": {"notes": ["The direction of the lowest principal value lies 5° from c.", "The conductivity would be 14% higher without four-phonon scattering, and 1% lower in the relaxation-time approximation.", "Our own correction for the longest sound waves, which phono3py's mesh samples poorly, gives 9% of the conductivity.", "The grains' walls are taken to scatter every phonon. The conductivity in grains includes 0.68 W/(m K) of tunnelling, which was calculated again with the walls' scattering added to the modes' widths. The values by axis within one grain include tunnelling.", "Tunnelling isn't calculated again for the mean values without four-phonon scattering and with one isotope of each element, but is held at 0.68 W/(m K).", "By the fitted force constants, the lowest optical mode at Γ is 32 cm⁻¹, with 41% of its kinetic energy on Ca (14% on Ca4), 33% on Ge (25% on Ge3) and 26% on O; and the lowest mode of the waves that double the cell, at q = (0, 0, 1/2), is 28 cm⁻¹, with 37% of its kinetic energy on Ge (19% on Ge3 and 17% on Ge1), 33% on Ca (13% on Ca5 and 11% on Ca2) and 30% on O. Under 40 cm⁻¹ the fit can be off by tens of cm⁻¹, and can hide a weak instability. A mode can be low because its atoms are heavy, so these shares needn't show which atom is held most loosely.", "A separate calculation of its harmonic spectrum, by frozen waves, found no imaginary mode at its own wavevectors."]}, "run_times": {"this_property": ["Drawing of randomly displaced supercells: 8 s on 4 vCPUs (Intel Xeon).", "r²SCAN single point, 146 runs: from 11 s (114 atoms, 2 k-points) to 89 s (190 atoms, 6 k-points) on 16 vCPUs (AMD EPYC), summing to 60 min.", "r²SCAN DFPT permittivity and Born charges with their ground state (38 atoms, 18 k-points, further k-points of its own for the field's response): 39 s on 16 vCPUs (AMD EPYC).", "phono3py and FourPhonon, phonon Boltzmann transport with three-phonon scattering and randomly sampled four-phonon processes, after a fit of force constants to given forces (38 atoms, 147 three-phonon q-points): 45 min on 32 vCPUs (AMD EPYC).", "Together these used 40 vCPU-hours."]}}